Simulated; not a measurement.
{"formula": "Ba2Pd4AuBi3", "space_group": "P-4m2", "property": "electric field gradients and quadrupole couplings", "method": {"name": "r²SCAN+rVV10", "program": "our DFT code", "known_error": "These runs use's own PAW data, which differ from the ground state's."}, "notes": ["Spin–orbit coupling is left out, which can move the gradients at and beside Au and Bi. In our tests it moved some heavy elements' by next to nothing, and Bi's in Bi₂Se₃ by over half."], "caution": "Some of these results are doubtful; see the notes after them.", "values": {"sites": {"Ba": {"Vzz_1e21_V_per_m2": -1.68, "asymmetry": 0.26, "isotope": "137Ba", "quadrupole_coupling_size_MHz": 9.57, "highest_NQR_line_MHz": 4.84}, "Pd1": {"Vzz_1e21_V_per_m2": 2.93, "asymmetry": 0.0, "isotope": "105Pd", "quadrupole_coupling_size_MHz": 46.8, "highest_NQR_line_MHz": 14.0}, "Pd2": {"Vzz_1e21_V_per_m2": 3.09, "asymmetry": 0.0, "isotope": "105Pd", "quadrupole_coupling_size_MHz": 49.3, "highest_NQR_line_MHz": 14.8}, "Pd3": {"Vzz_1e21_V_per_m2": 1.61, "asymmetry": 0.71, "isotope": "105Pd", "quadrupole_coupling_size_MHz": 25.7, "highest_NQR_line_MHz": 7.14}, "Au": {"Vzz_1e21_V_per_m2": 14.6, "asymmetry": 0.0, "isotope": "197Au", "quadrupole_coupling_size_MHz": 193, "highest_NQR_line_MHz": 96.3}, "Bi1": {"Vzz_1e21_V_per_m2": -32.6, "asymmetry": 0.0, "Vzz_axis": "along c", "isotope": "209Bi", "quadrupole_coupling_size_MHz": 332, "highest_NQR_line_MHz": 55.4}, "Bi2": {"Vzz_1e21_V_per_m2": 5.33, "asymmetry": 0.52, "Vzz_axis": "along c (towards a neighbouring Pd)", "isotope": "209Bi", "quadrupole_coupling_size_MHz": 54.4, "highest_NQR_line_MHz": 8.87}}}, "structure": {"cell": {"a": 4.838, "c": 10.685}, "sites": [["Ba", "2g", 0, 0.5, 0.254], ["Pd", "1a", 0, 0, 0], ["Pd", "1b", 0.5, 0.5, 0], ["Pd", "2g", 0, 0.5, 0.6202], ["Au", "1c", 0.5, 0.5, 0.5], ["Bi", "1d", 0, 0, 0.5], ["Bi", "2g", 0, 0.5, 0.8754]], "relaxed_in": "r²SCAN+rVV10", "starting_structure": "a calculated one from the Alexandria database"}, "ground_state": {"method": "r²SCAN+rVV10", "program": "our DFT code", "energy_above_hull_meV_per_atom": 28, "magnetic_order": "none"}, "notes_on_the_results": {"notes": ["The gradients are for atoms at rest. Vzz is the tensor's principal value of largest size. A coupling is the size of eQVzz/h, for the isotope's tabulated quadrupole moment Q (Stone, IAEA, INDC(NDS)-0833, 2021, and for Bi arXiv:2503.19488). A site's number counts its element's sites in the structure's order.", "By Löwdin's projections in our DFT code, Bi1's p orbital along the axis of Vzz holds 1.21 electrons, and the two across it 1.12 each on average; Bi2's p orbital along the axis of Vzz holds 1.12 electrons, and the two across it 1.15 each on average. These counts move charge from anions to cations, so they compare only between sites with like neighbours, and to about 0.03 electron. In our tests an imbalance of under 0.2 electron followed the gradient poorly.", "The gradient at Pd1, Pd2 and Pd3 is what is left of large parts that cancel. In our repeats of gradients over 0.3 × 10²¹ V/m² that passed our other checks, our DFT code's and VASP's sizes differed by over a quarter at 3 of 36 sites of Pd.", "The gradient at Au is less sure than the known error says. Those of linear gold(I) were 11 to 38% too small, and those of square-planar gold(III) up to 1.9 mm/s off, most of all where the measured one is near zero.", "At Ba, Pd1, Pd2, Pd3 and Au, a coarser mesh of k-points may change the gradient by up to a quarter, or by 0.04 × 10²¹ V/m² where it is small."]}, "run_times": {"this_property": ["Our DFT code, r²SCAN+rVV10 single point with electric field gradients (10 atoms, 1,568 k-points): 4.1 min on 4 vCPUs (Intel Xeon).", "Our DFT code, r²SCAN+rVV10 single point with electric field gradients on a coarser k-mesh as a check (10 atoms, 726 k-points): 2.0 min on 4 vCPUs (Intel Xeon).", "Our DFT code, r²SCAN+rVV10 single point (10 atoms, 384 k-points): 62 s on 4 vCPUs (AMD EPYC).", "Together these used 29 vCPU-minutes."]}}